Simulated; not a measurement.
{"formula": "GaSiTe", "space_group": "R-3m", "property": "effective masses", "method": {"name": "r²SCAN+rVV10 without spin–orbit coupling or phonons, as the bare bands' conductivity masses, averaged over each edge's carriers at 300 K", "program": "The DFT code and BoltzTraP2 26.3.1", "known_error": "In our tests against HSE06 with spin–orbit coupling, r²SCAN's mean masses were 8% off for the electrons of 12 semiconductors and 13% off for the holes of nine, which were mostly too light."}, "notes": ["A carrier's mass is the harmonic mean over directions.", "The distance to the next band is the least at one k-point, among the states within 0.1 eV of the edge.", "Spin–orbit coupling on its heavy atoms can change the masses markedly.", "Coordinates of k are in the reciprocal axes of the conventional cell.", "The remaining notes are on the crystal's structure and ground state.", "Without spin–orbit coupling, a narrow gap in r²SCAN+rVV10 of a compound of Sb, Te, Hg or Tl can be too wide as well as too narrow."], "structure": {"cell": {"a": 3.982, "c": 34.869}, "sites": [["Ga", "6c", 0, 0, 0.2455], ["Si", "6c", 0, 0, 0.177], ["Te", "6c", 0, 0, 0.3841]], "relaxed_in": "r²SCAN+rVV10", "starting_structure": "a calculated one, made by putting other elements into a structure from the Materials Project or the Crystallography Open Database and relaxing it with the learned potential PET-OMat"}, "values": {"electron_mass_mₑ": 0.27, "electron_masses_by_direction_mₑ": {"in the ab plane": 0.26, "along c": 0.29}, "electron_density_of_states_mass_mₑ": 0.91, "effective_density_of_conduction_states_at_300_K_per_cm3": 2.2e+19, "conduction_bottom_at": "near k = (0, 0.43, 0.5)", "distance_to_the_next_conduction_band_eV": 0.17, "hole_mass_mₑ": 0.28, "hole_masses_by_direction_mₑ": {"in the ab plane": 0.83, "along c": 0.12}, "hole_density_of_states_mass_mₑ": 0.42, "effective_density_of_valence_states_at_300_K_per_cm3": 6.9e+18, "valence_top_at": "zone-boundary point k = (0, 0, 1.5)", "distance_to_the_next_valence_band_eV": 0.72}, "ground_state": {"method": "r²SCAN+rVV10", "program": "dft", "energy_above_hull_meV_per_atom": 25, "magnetic_order": "none"}, "run_times": {"this_property": ["r²SCAN+rVV10 single point with band energies, 2 runs (6 atoms, 169 k-points): 6 s (bands at 1 k-point) and 12 s (bands at 49 k-points) on 4 vCPUs (AMD EPYC).", "r²SCAN+rVV10 single point with band energies, 5 runs (6 atoms, 169 k-points): from 8 s (bands at 248 k-points) to 10 s (bands at 320 k-points) on 16 vCPUs (AMD EPYC), summing to 45 s.", "BoltzTraP2, band interpolation and Boltzmann transport (6 atoms, 4 bands, 723 irreducible k-points): 57 s on 4 vCPUs (AMD EPYC).", "Together these used 17 vCPU-minutes."]}}